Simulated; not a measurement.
{"film": "amorphous Ga–Zn oxide (Ga:Zn = 1:5)", "defect": "one added H", "method": "Plane-wave PAW DFT in VASP 6.6.1, with the potentials In_d, Ga_d_GW, Zn, O and H, at 450 eV, in a periodic amorphous cell of about 72 metal atoms, made self-consistent at the one k-point (¼, ¼, ¼). Each run begins with a rough one in PBEsol, which in a charged cell gives a BRMIX warning, as it starts from neutral atoms. Every run is a single point at a structure that r²SCAN relaxed in our DFT code, in a cell that a learned potential had quenched. A defect's structure is a minimum from a search about one site. It needn't be the lowest there, nor its charge the stable one. The cell has one defect for about 100 O, and a uniform background cancels any charge. Its O are matched to the perfect film's by the least movement, which also names any vacant site, and a distance from the defect is from the nearest of that site and its H. r²SCAN and LAK are meta-GGAs, and HSE06 is a screened hybrid. A quadrupole coupling, as NMR sees it, is C_Q = eQV_zz/h, where V_zz is the largest principal value in size of the electric field gradient at the nucleus, with the atoms at rest and no spin. η is that tensor's asymmetry, from 0 to 1, and near 1 the sign of C_Q means little. Q is 2.85783 for ²H, −25.58 for ¹⁷O, 772 for ¹¹⁵In, 107 for ⁷¹Ga and 122 for ⁶⁷Zn, in mb (Pyykkö, Mol. Phys. 116, 1328, 2018), the last good to 8%. The cores are frozen, so their polarisation is left out. The atoms described are any H, any hydroxyl's O, the nearest metal to any H on metal and, where electrons are trapped, the nearby metal or pair of metals whose spheres gain most s electrons in r²SCAN. Beside an H, those must also match the metals that hold the electrons in our DFT code. If that leaves no O or no metal, the most changed one is added, which is that within 4 Å whose 1s level the defect moves most, up or down. In, Ga and Zn count as bonded to O within 2.65, 2.35 and 2.5 Å, and to H within 2.45, 2.2 and 2.25, and H to O within 1.3.", "film's_making": "The film is modelled by 7 cubic, periodic and stoichiometric cells of 150 atoms, with no surface and no hydrogen of their own. A learned potential cooled each from a melt, at 30 K/ps from 1,900 to 700 K, at no pressure. Most compositions were cooled more slowly, but those like this one then tend to crystallise. 1 more of this film's cells was dropped for beginning to crystallise. r²SCAN relaxed the cells to zero pressure, though a cube keeps a shear stress of about 1 GPa, and aged them: it put a vacancy (neutral, and +2) or a proton at each O, or a hydride beside each metal atom, relaxed, undid that and relaxed again, and kept any form that was over 0.04 eV lower with no O–O or metal–metal bond. A wider search can still find lower ones. A sputtered or ALD film isn't made so, and its structure may differ.", "known_errors": "Against PySCF's r²SCAN with all electrons in 11 small molecules, the gradients at In, Ga and Zn were on average 10 to 12% too small with the usual potentials, and 2 to 4% with semicore ones, which free the next s and p shells. With either they were about 4% too small at O, and 3% too large at H. In four cells of amorphous InGaZnO₄, semicore potentials raised In's by 10%, Ga's by 9% and Zn's by 4%. No value here is corrected for that. In five defects' cells with the usual potentials, a cutoff of 600 eV or four k-points moved an element's in r²SCAN by under 1% on average. No larger cell was tried, and no second code has repeated a film.", "lab_check": "Against seven measured couplings of Zn, Ga and O in crystalline oxides and hydroxides, r²SCAN's median miss was 20%, which misses our bar of 15%, LAK's 20% and HSE06's 18%. r²SCAN's were 20 to 26% too small at three Ga, 43% at the one Zn, and up to 17% too large at three O. With semicore potentials, which we tried afterwards, its median miss was 18%. We found none at In or H, or in a film.", "series": "Quadrupole couplings: added H atoms in amorphous Ga–Zn oxide (Ga:Zn = 1:5)", "cell": {"name": "cell 5, site 116", "atoms_with_no_defect": "Ga12 Zn60 O78", "side_Å": 12.34, "film's_density_g/cm³": 5.27}, "charge": "−1", "hydrogen_is": "H on metal", "atoms_within_4_Å_of_the_defect_or_described_below,_by_their_numbers_in_this_cell,_xyz_in_Å": "H 150: 0.00 0.00 0.00; Zn 59: 1.16 -0.04 -1.23; Zn 49: -0.56 -1.70 0.93; Zn 24: -1.34 -0.55 -1.88; Zn 57: 1.19 0.47 2.16; O 96: -0.70 -2.36 -0.89; O 126: 0.58 2.22 1.41; O 114: 1.01 -1.47 2.05; Zn 33: 0.54 2.78 -0.43; O 146: 2.18 1.61 -1.00; O 99: 0.13 0.06 -2.91; O 116: -2.40 -0.99 1.41; O 134: 2.33 -1.55 -0.96; O 108: -2.61 0.81 -1.22; Zn 68: -2.85 0.83 0.67; Zn 64: 2.66 -1.81 0.90; O 115: 3.15 0.09 1.51; O 92: -0.40 2.76 -2.19; O 147: -2.17 1.71 2.26; Ga 5: 3.40 1.59 0.37; Ga 6: -0.93 3.03 2.18; Zn 21: -2.23 -0.03 3.27", "about_this_form": ["This form came from a search for H on metal, which usually isn't the lowest at this charge: in r²SCAN a hydroxyl beside a metal–metal bond is often lower."], "nuclei": [{"nucleus": "²H of atom 150", "is": "an H on metal", "neighbours_(and_how_many_O_each_metal_has)": "Zn at 1.69 Å (3 O), Zn at 2.02 Å (4 O); nearest O at 2.61 and 2.69 Å", "C_Q_MHz": {"r²SCAN": 0.039, "LAK": 0.04, "HSE06": 0.041}, "η": {"r²SCAN": 0.12, "LAK": 0.12, "HSE06": 0.11}}, {"nucleus": "¹⁷O of atom 96", "is": "the most changed O within 4 Å", "neighbours_(and_how_many_O_each_metal_has)": "Ga at 1.89 Å (4 O), Zn at 1.94 Å (4 O), Zn at 2.05 Å (4 O), Zn at 2.16 Å (4 O)", "from_the_defect_Å": 2.61, "in_the_perfect_film": "Ga at 1.92 Å (4 O), Zn at 1.93 Å (4 O), Zn at 2.10 Å (4 O), Zn at 2.13 Å (4 O)", "moved_from_there_Å": 0.13, "in_the_perfect_film_in_r²SCAN": {"C_Q_MHz": -3.91, "η": 0.93}, "C_Q_MHz": {"r²SCAN": -3.79, "LAK": -3.67, "HSE06": -3.89}, "η": {"r²SCAN": 0.8, "LAK": 0.77, "HSE06": 0.79}}, {"nucleus": "⁶⁷Zn of atom 59", "is": "the nearest metal to an H on metal", "neighbours": "O at 1.93, 1.95 and 1.97 Å; H at 1.69 Å; nearest metal Zn at 2.63 Å", "from_the_defect_Å": 1.69, "in_the_perfect_film": "O at 1.91, 1.91, 1.91 and 2.40 Å; nearest metal Ga at 2.73 Å", "moved_from_there_Å": 0.91, "in_the_perfect_film_in_r²SCAN": {"C_Q_MHz": 44.0, "η": 0.23}, "C_Q_MHz": {"r²SCAN": -6.0, "LAK": -5.8, "HSE06": -6.0}, "η": {"r²SCAN": 0.84, "LAK": 0.81, "HSE06": 0.7}}], "other_atoms_within_4_Å": {"columns": "the atom (and its neighbours), its distance from the defect in Å, C_Q in MHz in the perfect film in r²SCAN, the same here in r²SCAN, LAK and HSE06, and η here in r²SCAN", "rows": ["Zn 49 (4 O and 1 H, was 4 O) 2.02 17.9 -16.9 -17.0 -17.2 0.74", "Zn 24 (4 O) 2.37 24.2 22.6 23.1 -23.1 0.97", "Zn 57 (4 O) 2.51 19.3 -21.4 -21.9 -22.3 0.86", "O 126 (GaZn3, was GaZn2) 2.70 4.63 3.26 3.06 3.38 0.88", "O 114 (GaZn3) 2.72 -1.65 -1.60 -1.51 -1.70 0.76", "Zn 33 (4 O) 2.86 -26.1 -23.6 -24.0 -24.9 0.41", "O 146 (GaZn3) 2.89 2.79 3.22 3.03 3.32 0.62", "O 99 (Zn4) 2.92 2.73 -2.29 2.18 -2.40 0.98", "O 116 (GaZn3) 2.95 -3.02 -2.86 -2.73 -3.03 0.46", "O 134 (GaZn2) 2.96 5.06 5.17 4.78 5.35 0.57", "O 108 (Zn4) 2.99 -1.14 -1.23 -1.21 -1.24 0.21", "Zn 68 (4 O) 3.04 -22.0 -21.1 -21.3 -22.2 0.94", "Zn 64 (4 O) 3.34 24.6 24.3 24.8 24.7 0.48", "O 115 (GaZn3) 3.49 -3.06 -3.13 -3.01 -3.23 0.61", "O 92 (Zn4) 3.55 -1.82 -1.90 -1.86 -1.89 0.57", "O 147 (GaZn2) 3.57 -3.88 4.15 3.91 4.28 0.95", "Ga 5 (4 O) 3.77 -13.2 -12.0 -12.0 -12.4 0.92", "Ga 6 (4 O) 3.84 -12.4 -12.1 -12.2 -12.8 0.89", "Zn 21 (5 O) 3.96 -12.5 -11.1 -11.5 -11.7 0.27"]}, "run_times": ["r²SCAN ground state, with core levels and field gradients, in VASP, 2 runs (150 to 151 atoms): 389 to 395 s each on 16 vCPUs (AMD EPYC).", "LAK ground state, with core levels and field gradients, in VASP (151 atoms): 700 s on 16 vCPUs (Intel Xeon).", "HSE06 ground state, with core levels and field gradients, in VASP (151 atoms): 2,826 s on 16 vCPUs (Intel Xeon)."]}